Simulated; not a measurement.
{"formula": "MnVO4", "space_group": "Cmcm", "property": "orbital make-up of the electronic states", "method": {"name": "r²SCAN+U (U = 1.7 eV on Mn and 1 eV on V), with Löwdin's projections of the states", "program": "our DFT code", "known_error": "In our tests on eleven compounds of Cr to Ni, VASP's U, which acts on other orbitals than our DFT code's, gave the d states 1 to 9 points more of the valence edge, in one made the lowest empty state another band's, and moved the d states' centre up by up to 0.4 eV and the anion's p down by up to 0.6 in the five where those were compared, while another choice of orbitals often changes a share by 10 to 60% of itself."}, "notes": ["Our DFT code projects the states on free atoms' orbitals, made orthogonal by Löwdin's method, and our own script averages over energy, so counts and shares are approximate.", "A shell's centre is the mean energy of the middle 80% of its filled states, over all its element's atoms, and its marks are the means around their 10% and 90% points. Its count includes its share of the bonds, so a formally empty shell has one too.", "What a shell has below the lowest energy that is counted, as in the 2s bands of N, O and F, is left out, so its count can be short.", "Energies are from the valence-band top, and states are counted down to −12 eV. A shell may have gaps between its marks, so its centre is a mean and needn't be a level. Weight in a distant band can pull a mark far out, and the centre too.", "The U lowers the filled states of the shell that it acts on and raises the empty ones, so these figures depend on its size.", "The shares of the highest filled and the lowest empty state are means over any states that are degenerate with them. Those within 0.3 eV can differ, since a flatter band nearby can outweigh that state.", "The rest of the states lies in shells that aren't named, such as most elements' outer s, or in no orbital, as between the atoms. Most metals' empty p shells aren't projected on, so their neighbours' counts and shares take in part of that weight.", "The remaining notes are on the crystal's structure and ground state.", "In our tests on oxides, the gap in r²SCAN with a U missed measured ones by 0.5 eV on average, and was about as often too wide as too narrow.", "r²SCAN+U can choose the wrong magnetic order, or give one to a crystal that really has none."], "caution": "The crystal's structure or ground state is in some doubt; see the notes after the results.", "structure": {"cell": {"a": 5.591, "b": 8.122, "c": 6.339}, "sites": [["Mn", "4a", 0, 0, 0], ["V", "4c", 0, 0.3521, 0.25], ["O", "8f", 0, 0.2286, 0.0365], ["O", "8g", 0.2425, 0.9739, 0.25]], "relaxed_in": "r²SCAN+U (U = 1.7 eV on Mn and 1 eV on V)", "starting_structure": "a calculated one from the Materials Project"}, "values": {"filled_shells": {"Mn 3d": {"electrons_per_atom": 4.8, "centre_eV": -4.16, "lower_mark_eV": -6.0, "upper_mark_eV": -1.4}, "V 3d": {"electrons_per_atom": 2.9, "centre_eV": -4.4, "lower_mark_eV": -5.9, "upper_mark_eV": -2.4}, "O 2p": {"electrons_per_atom": 4.9, "centre_eV": -3.62, "lower_mark_eV": -5.7, "upper_mark_eV": -1.7}}, "shares_within_0.3_eV_of_the_valence_band_top_percent": {"O 2p": 55, "Mn 3d": 35, "V 3d": 8, "the rest": 2}, "shares_within_0.3_eV_of_the_conduction_band_bottom_percent": {"Mn 3d": 49, "V 3d": 24, "O 2p": 18, "the rest": 9}, "shares_of_the_highest_filled_state_percent": {"O 2p": 59, "Mn 3d": 36, "V 3d": 3, "the rest": 2}, "shares_of_the_lowest_empty_state_percent": {"Mn 3d": 49, "V 3d": 27, "O 2p": 14, "the rest": 10}}, "ground_state": {"method": "r²SCAN+U", "program": "our DFT code", "energy_above_hull_meV_per_atom": 19, "magnetic_order": "antiferromagnetic"}, "notes_on_the_results": {"notes": ["The remaining notes are on the crystal's structure and ground state.", "Another structure of this formula, one from the Materials Project in space group Imma, lies 13 meV per atom below the crystal.", "The electrons with a U may settle in several states, and this is the lowest that a search found in this cell."]}, "run_times": {"this_property": ["Our DFT code, r²SCAN+U single point with density of states (24 atoms, 120 k-points, 630-point k-mesh for the density of states, spin-polarised): 84 s on 16 vCPUs (AMD EPYC)."]}}